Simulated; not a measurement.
{"formula": "Fe2PuCl8", "space_group": "C2/m", "property": "orbital make-up of the electronic states", "method": {"name": "r²SCAN+U+rVV10 (U = 2.5 eV on Fe), with Löwdin's projections of the states", "program": "our DFT code", "known_error": "In our tests on eleven compounds of Cr to Ni, VASP's U, which acts on other orbitals than our DFT code's, gave the d states 1 to 9 points more of the valence edge, in one made the lowest empty state another band's, and moved the d states' centre up by up to 0.4 eV and the anion's p down by up to 0.6 in the five where those were compared, while another choice of orbitals often changes a share by 10 to 60% of itself."}, "notes": ["Our DFT code projects the states on free atoms' orbitals, made orthogonal by Löwdin's method, and our own script averages over energy, so counts and shares are approximate.", "A shell's centre is the mean energy of the middle 80% of its filled states, over all its element's atoms, and its marks are the means around their 10% and 90% points. Its count includes its share of the bonds, so a formally empty shell has one too.", "Energies are from the valence-band top, and states are counted down to −12 eV, or −17 for Pu 6d and Cl 3p. A shell may have gaps between its marks, so its centre is a mean and needn't be a level. Weight in a distant band can pull a mark far out, and the centre too.", "The U lowers the filled states of the shell that it acts on and raises the empty ones, so these figures depend on its size.", "In reality the 5f states of Pu are much changed by spin–orbit coupling and by correlation, which are left out, so their figures are only a rough guide.", "The shares of the highest filled and the lowest empty state are means over any states that are degenerate with them. Those within 0.3 eV can differ, since a flatter band nearby can outweigh that state.", "The rest of the states lies in shells that aren't named, such as most elements' outer s, or in no orbital, as between the atoms. Most metals' empty p shells aren't projected on, so their neighbours' counts and shares take in part of that weight.", "The d shell of Pu is wide enough to take in part of the neighbours' states, so its weight in the filled states can be too high.", "The remaining notes are on the crystal's structure and ground state.", "A partly filled 5f shell has several states in r²SCAN, and a calculation can end in one that is up to 0.1 eV per atom above the lowest, with another gap and another ranking of the magnetic orders.", "r²SCAN puts the filled 5f levels of plutonium too high and the empty ones too low, so the real gap may be much wider than r²SCAN's, as it was by 1.5 to 2 eV in our tests of three dioxides.", "r²SCAN+U+rVV10 can choose the wrong magnetic order, or give one to a crystal that really has none."], "caution": "The crystal's structure or ground state is in some doubt; see the notes after the results.", "values": {"filled_shells": {"Fe 3d": {"electrons_per_atom": 6.1, "centre_eV": -4.23, "lower_mark_eV": -5.6, "upper_mark_eV": -0.6}, "Pu 6d": {"electrons_per_atom": 2.1, "centre_eV": null, "lower_mark_eV": null, "upper_mark_eV": -2.4}, "Pu 5f": {"electrons_per_atom": 5.0, "centre_eV": -1.35, "lower_mark_eV": -2.9, "upper_mark_eV": -0.4}, "Cl 3p": {"electrons_per_atom": 5.4, "centre_eV": -2.63, "lower_mark_eV": -4.4, "upper_mark_eV": -1.1}}, "shares_within_0.3_eV_of_the_valence_band_top_percent": {"Fe 3d": 60, "Pu 5f": 26, "Cl 3p": 9, "Pu 6d": 2, "the rest": 2}, "shares_within_0.3_eV_of_the_conduction_band_bottom_percent": {"Pu 5f": 57, "Fe 3d": 27, "Cl 3p": 15, "the rest": 1}, "shares_of_the_highest_filled_state_percent": {"Fe 3d": 78, "Cl 3p": 13, "Pu 6d": 3, "Pu 5f": 3, "the rest": 3}, "shares_of_the_lowest_empty_state_percent": {"Pu 5f": 68, "Fe 3d": 20, "Cl 3p": 11, "the rest": 1}}, "structure": {"cell": {"a": 12.88, "b": 7.372, "c": 6.24, "beta": 93.21}, "sites": [["Fe", "4i", 0.1866, 0, 0.6306], ["Pu", "2a", 0, 0, 0], ["Cl", "4i", 0.1729, 0, 0.2563], ["Cl", "4i", 0.3474, 0, 0.7555], ["Cl", "8j", 0.084, 0.2386, 0.7446]], "relaxed_in": "r²SCAN+U+rVV10 (U = 2.5 eV on Fe)", "starting_structure": "a calculated one from the Alexandria database"}, "ground_state": {"method": "r²SCAN+U+rVV10", "program": "our DFT code", "energy_above_hull_meV_per_atom": 114, "magnetic_order": "antiferromagnetic"}, "notes_on_the_results": {"notes": ["Part of Pu 6d lies far down, among the s bands, which pull its lower mark down to −15.3 eV, and can pull its centre too, which comes out at −6.31 eV, so neither is given as a value.", "The remaining notes are on the crystal's structure and ground state.", "The crystal's relaxation moved far from the starting structure.", "The ground state's moments on plutonium are the spins alone, without the orbital moments that spin–orbit coupling brings. The real moments on plutonium, and their order, may be quite different, or they may vanish.", "The electrons with a U may settle in several states, and this is the lowest that a search found in this cell."]}, "run_times": {"this_property": ["Our DFT code, r²SCAN+U+rVV10 single point with density of states (22 atoms, 60 k-points, 360-point k-mesh for the density of states, spin-polarised): 68 s on 16 vCPUs (AMD EPYC)."]}}